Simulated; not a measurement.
{"formula": "EuC2O2N2", "space_group": "R3c", "property": "orbital make-up of the electronic states", "method": {"name": "r²SCAN, with Löwdin's projections of the states", "program": "our DFT code", "known_error": "In our tests on 61 crystals, our DFT code and VASP agreed within 0.05 eV on a centre and 1 point on a share nine times in ten, but another choice of orbitals often changes a share by 10 to 60% of itself, and typically moves a centre by 0.1 eV, or by 0.3 for an early metal's d and 0.7 for a metal's p."}, "notes": ["Our DFT code projects the states on free atoms' orbitals, made orthogonal by Löwdin's method, and our own script averages over energy, so counts and shares are approximate.", "A shell's centre is the mean energy of the middle 80% of its filled states, over all its element's atoms, and its marks are the means around their 10% and 90% points. Its count includes its share of the bonds, so a formally empty shell has one too.", "Energies are from the valence-band top, and states are counted down to −12 eV. A shell may have gaps between its marks, so its centre is a mean and needn't be a level. Weight in a distant band can pull a mark far out, and the centre too.", "The shares of the highest filled and the lowest empty state are means over any states that are degenerate with them. Those within 0.3 eV can differ, since a flatter band nearby can outweigh that state.", "The rest of the states lies in shells that aren't named, such as most elements' outer s, or in no orbital, as between the atoms. Most metals' empty p shells aren't projected on, so their neighbours' counts and shares take in part of that weight.", "The d shell of Eu is wide enough to take in part of the neighbours' states, so its weight in the filled states can be too high.", "These states are calculated without spin–orbit coupling, which would split Eu 4f.", "The remaining notes are on the crystal's structure and ground state.", "r²SCAN can make the volume of a compound of divalent Eu 5% too small.", "r²SCAN puts europium's filled 4f states too high, so the real gap may be much wider than r²SCAN's.", "r²SCAN can choose the wrong magnetic order, or give one to a crystal that really has none."], "caution": "Some of these results are doubtful; see the notes after them.", "structure": {"cell": {"a": 11.844, "c": 12.371}, "sites": [["Eu", "18b", 0.0036, 0.3584, 0], ["C", "18b", 0.1208, 0.0216, 0.1383], ["C", "18b", 0.1267, 0.0406, 0.8774], ["O", "18b", 0.1395, 0.4262, 0.8114], ["O", "18b", 0.1664, 0.4161, 0.5379], ["N", "18b", 0.0228, 0.1253, 0.637], ["N", "18b", 0.0424, 0.131, 0.379]], "relaxed_in": "r²SCAN", "starting_structure": "a measured one from the Crystallography Open Database"}, "values": {"filled_shells": {"Eu 5d": {"electrons_per_atom": 0.8, "centre_eV": -6.53, "lower_mark_eV": -9.7, "upper_mark_eV": -4.1}, "Eu 4f": {"electrons_per_atom": 6.9, "centre_eV": -0.12, "lower_mark_eV": -0.2, "upper_mark_eV": 0.0}, "C 2p": {"electrons_per_atom": 1.3, "centre_eV": -8.78, "lower_mark_eV": -10.6, "upper_mark_eV": -5.9}, "O 2p": {"electrons_per_atom": 4.5, "centre_eV": -6.69, "lower_mark_eV": -9.7, "upper_mark_eV": -4.6}, "N 2p": {"electrons_per_atom": 3.0, "centre_eV": -5.79, "lower_mark_eV": -9.3, "upper_mark_eV": -4.2}}, "shares_within_0.3_eV_of_the_valence_band_top_percent": {"Eu 4f": 98, "C 2p": 1}, "shares_within_0.3_eV_of_the_conduction_band_bottom_percent": {"C 2p": 47, "N 2p": 14, "O 2p": 14, "Eu 5d": 12, "Eu 4f": 7, "the rest": 4}, "shares_of_the_highest_filled_state_percent": {"Eu 4f": 97, "O 2p": 1, "N 2p": 1, "Eu 5d": 1, "the rest": 1}, "shares_of_the_lowest_empty_state_percent": {"C 2p": 39, "Eu 4f": 18, "Eu 5d": 15, "O 2p": 13, "N 2p": 11, "the rest": 4}, "other_spins_edge_below_the_valence_band_top_eV": 3.91, "other_spins_edge_above_the_conduction_band_bottom_eV": 0.13, "top_and_bottom_have_opposite_spins": false}, "ground_state": {"method": "r²SCAN", "program": "our DFT code", "energy_above_hull_meV_per_atom": 1, "magnetic_order": "ferromagnetic"}, "notes_on_the_results": {"notes": ["What a shell has below the lowest energy that is counted, as in the 2s bands of N, O and F, is left out, so its count can be short. That limit may run through a band here, so the marks and centres of C 2p may depend on it."]}, "run_times": {"this_property": ["Our DFT code, r²SCAN single point with density of states (42 atoms, 4×4×4 k-mesh, 7×7×7 k-mesh for the density of states, spin-polarised): 3.4 min on 16 vCPUs (AMD EPYC)."]}}